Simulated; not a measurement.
{"formula": "CaY2Pd4Ga2", "space_group": "C2/m", "property": "Bader charges", "method": {"name": "r²SCAN, with Bader's analysis of the density", "program": "our DFT code", "known_error": "In our tests on over 100 crystals, our DFT code's and VASP's mean charges of an element differed by 0.01 e in the median, and by about 0.3 e at most, in perchlorates, where our DFT code's match a calculation with all the electrons."}, "notes": ["Sites are numbered by element in the order of the structure's list, and are given only where an element's atoms differ by 0.05 e or more.", "A Bader charge is not an oxidation state: in a salt it's usually smaller, and in an alloy it also counts how the atoms share the space.", "Our own script averages the atoms' charges, and gives any maximum of the density on a bond between two like atoms of a non-metal or metalloid to those atoms.", "Electrons between the atoms, as in an electride, count as an atom's unless the density has a maximum there."], "values": {"mean_charges_e": {"Ca": 1.43, "Y": 1.68, "Pd": -1.16, "Ga": -0.08}, "charges_of_unlike_sites_e": {"Pd1": -1.31, "Pd2": -1.01}, "mean_basin_volumes_Å3": {"Ca": 14.5, "Y": 16.5, "Pd": 24.6, "Ga": 19.6}}, "structure": {"cell": {"a": 10.189, "b": 4.282, "c": 8.547, "beta": 96.72}, "sites": [["Ca", "2a", 0, 0, 0], ["Y", "4i", 0.379, 0, 0.6173], ["Pd", "4i", 0.0917, 0, 0.6289], ["Pd", "4i", 0.2745, 0, 0.9083], ["Ga", "4i", 0.3168, 0, 0.2191]], "relaxed_in": "r²SCAN", "starting_structure": "a calculated one from the Open Quantum Materials Database"}, "ground_state": {"method": "r²SCAN", "program": "our DFT code", "energy_above_hull_meV_per_atom": 57, "magnetic_order": "none"}, "run_times": {"this_property": ["Our DFT code, r²SCAN single point with Bader charges (9 atoms, 480 k-points): 14 s on 16 vCPUs (AMD EPYC)."]}}